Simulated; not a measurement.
{"formula": "NaScAt4", "space_group": "P2/m", "property": "electric field gradients and quadrupole couplings", "method": {"name": "r²SCAN+rVV10", "program": "dft", "known_error": "In our tests on 74 crystals, 83 quadrupole couplings of various elements lay typically 10% from the measured ones, and within 25% four times in five, though small ones can be far off."}, "notes": ["The gradients are for atoms at rest. Vzz is the tensor's principal value of largest size. A coupling is the size of eQVzz/h, for the isotope's tabulated quadrupole moment Q (Stone, IAEA, INDC(NDS)-0833, 2021). A site's number counts its element's sites in the structure's order.", "Spin–orbit coupling is left out, which can move the gradients at and beside At. In our tests it moved some heavy elements' by next to nothing, and Bi's in Bi₂Se₃ by over half.", "We haven't compared a gradient at At1 and At2 with measurement, so the known error doesn't cover it.", "The remaining notes are on the crystal's structure and ground state.", "Nearly all the compounds of At from which the hull is built are copies of like elements' compounds, so a missing competing phase is likelier than usual.", "Spin–orbit coupling, left out unless a result names it, is strong in At. In our r²SCAN tests it raised four astatides' formation energies by 0.2 eV per At atom, lowered KAtF₄'s by as much, and narrowed the astatides' gaps by up to 0.9 eV.", "The gap in r²SCAN+rVV10 is typically 20 to 30% too narrow, by our tests.", "With spin–orbit coupling a gap in r²SCAN+rVV10 is usually too narrow, so it needn't be nearer the real one than the gap without."], "structure": {"cell": {"a": 7.007, "b": 4.321, "c": 7.796, "beta": 88.76}, "sites": [["Na", "1a", 0, 0, 0], ["Sc", "1f", 0, 0.5, 0.5], ["At", "2m", 0.2503, 0, 0.65], ["At", "2n", 0.2577, 0.5, 0.1939]], "relaxed_in": "r²SCAN+rVV10", "starting_structure": "a guess, made by putting other elements into a known structure and scaling its cell"}, "values": {"sites": {"Na": {"Vzz_1e21_V_per_m2": -0.23, "asymmetry": 0.75, "Vzz_axis": "at 43° to its shortest bond (to At)", "isotope": "23Na", "quadrupole_coupling_size_MHz": 0.572, "highest_NQR_line_MHz": 0.311}, "Sc": {"Vzz_1e21_V_per_m2": -2.02, "asymmetry": 0.05, "isotope": "45Sc", "quadrupole_coupling_size_MHz": 10.8, "highest_NQR_line_MHz": 2.3}, "At1": {"Vzz_1e21_V_per_m2": -48.8, "asymmetry": 0.2}, "At2": {"Vzz_1e21_V_per_m2": 39.9, "asymmetry": 0.41}}}, "ground_state": {"method": "r²SCAN+rVV10", "program": "dft", "energy_above_hull_meV_per_atom": 27, "magnetic_order": "none"}, "run_times": {"this_property": ["r²SCAN+rVV10 single point with electric field gradients (6 atoms, 168 k-points): 33 s on 4 vCPUs (Intel Xeon)."]}}